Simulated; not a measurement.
{"formula": "YZr2Ga2", "space_group": "P4/mbm", "property": "relaxed structure and formation energy", "method": {"name": "r²SCAN", "program": "dft", "known_error": "On alloys and other crystals with few anions or none in our tests, it missed measured formation enthalpies by 0.05 eV per atom and volumes by 1.5% on average. Its competing phases and elements may have used any of our builds. Put on one zero, their energies agreed within 0.13 meV per atom in nine of ten, but about one magnetic run in fifty ended in another state."}, "notes": ["A learned potential took the relaxation's first steps, and DFT finished it. No distortion of lower symmetry was looked for, except any that an order of spins or orbitals brings, so the crystal may be unstable against one.", "The hull is built from a list of measured and predicted phases of these elements, in the same method. Most of those were relaxed by a learned potential and then loosely by DFT, which in a few left the potential's cell as it was.", "In our tests the cohesive energies of 22 transition metals missed by 0.4 eV per atom on average, and a compound carries its elements' errors in proportion.", "The states at the Fermi level are averaged over about 0.1 eV.", "The formation energy is relative to hcp Y (ferromagnetic in r²SCAN, unlike the real metal; the moments lower that metal by about 40 meV per Y atom), ω-Zr (lower in r²SCAN than its usual form) and α-Ga.", "Our list of phases has no other structure of this formula, so none was compared."], "caution": "Some of these results are doubtful; see the notes after them.", "values": {"formation_energy_eV_per_atom": -0.529, "energy_above_hull_meV_per_atom": 101, "cohesive_energy_eV_per_atom": 4.77, "band_gap_eV": 0.0, "states_at_fermi_level_per_eV_per_atom": 0.79, "unenhanced_sommerfeld_coefficient_mJ_per_K2_per_mol_of_atoms": 1.85, "density_g_per_cm3": 6.38, "volume_Å3_per_atom": 21.38, "magnetic_order": "ferromagnetic", "kind_of_order_is_decided_in_this_method": false, "net_moment_μB_per_formula_unit": 1.18, "dimensions_of_bonding": 3, "is_polar": false, "nearest_neighbours_Å": {"Ga–Ga": 2.55, "Zr–Ga": 2.88, "Y–Ga": 3.0}, "neighbours": {"Y": "4 Ga at 3.00 Å, 8 Zr at 3.36 Å and 2 Y at 3.78 Å", "Zr": "6 Ga (2 at 2.88 and 4 at 2.95 Å), 4 Y at 3.36 Å and 3 Zr (1 at 3.74 and 2 at 3.78 Å)", "Ga": "1 Ga at 2.55 Å, 6 Zr (2 at 2.88 and 4 at 2.95 Å) and 2 Y at 3.00 Å"}, "lowest_mixture_of_other_formulas": [{"formula": "Zr3Ga2", "space_group": "P4/mbm", "share_of_atoms": 0.667, "formation_energy_eV_per_atom": -0.619, "structure_is_from": "the Materials Project"}, {"formula": "Y3Ga2", "space_group": "I4/mcm", "share_of_atoms": 0.333, "formation_energy_eV_per_atom": -0.653, "structure_is_from": "the Materials Project"}], "energy_above_that_mixture_meV_per_atom": 101}, "structure": {"cell": {"a": 7.525, "c": 3.776}, "sites": [["Y", "2a", 0, 0, 0], ["Zr", "4h", 0.1756, 0.6756, 0.5], ["Ga", "4g", 0.3804, 0.8804, 0]], "relaxed_in": "r²SCAN", "before_relaxation": {"source": "a calculated one from the Alexandria database", "space_group": "P4/mbm", "cell": {"a": 7.731, "c": 3.594}, "sites": [["Y", "2a", 0, 0, 0], ["Zr", "4h", 0.1766, 0.6766, 0.5], ["Ga", "4g", 0.3805, 0.8805, 0]]}}, "notes_on_the_results": {"notes": ["The magnetic order is undecided, since the lowest states are too close to rank with confidence. DFT often gives a metal weak moments that the real one lacks, so this one's may not be real."]}, "run_times": {"relaxation_and_ground_state": ["The learned potential PET-MAD, first guess at the structure, which DFT may not use (10 atoms): 12 s on 4 vCPUs (AMD EPYC).", "r²SCAN single point, 10 runs (10 atoms): from 10 s (160 k-points, light settings) to 1.7 min (160 k-points, spin-polarised, light settings) on 4 vCPUs (Intel Xeon), summing to 7.7 min.", "r²SCAN single point, 13 runs (spin-polarised): from 12 s (20 atoms, 96 k-points, light settings) to 49 s (10 atoms, 160 k-points, light settings) on 16 vCPUs, summing to 6.2 min.", "r²SCAN relaxation, 2 runs (spin-polarised, 4 steps): 16 s (10 atoms, 180 k-points) and 40 s (20 atoms, 5×5×5 k-mesh) on 16 vCPUs (Intel Xeon).", "r²SCAN single point with band energies (10 atoms, 400 k-points, bands at 128 k-points, spin-polarised): 26 s on 16 vCPUs (Intel Xeon).", "Together these used 2.5 vCPU-hours."]}}